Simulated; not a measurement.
{"formula": "CsAcMo2O8", "space_group": "P-3m1", "property": "spin–orbit splittings at the band edges", "method": {"name": "r²SCAN with spin–orbit coupling", "program": "dft", "known_error": "In our tests on 11 semiconductors with no atom heavier than tellurium, r²SCAN's split-off energies were typically 5% under the measured ones (in Carrier and Wei, arXiv:cond-mat/0403409), while its gaps are usually too narrow, and its spin splittings have had only one test against measurement (Sakano et al., arXiv:1205.3005)."}, "notes": ["The bands, and so the gap, were made self-consistent with spin–orbit coupling, with no atom moved.", "The crystal has an inversion, which with time reversal keeps every level twofold, so no band's spins are split.", "The remaining notes are on the crystal's structure and ground state.", "In a wide-gap oxide of Ti, V, Nb, Ta, Mo or W, the gap in r²SCAN is typically 0 to 15% below the measured edge of absorption, by our tests."], "caution": "The crystal's structure or ground state is in some doubt; see the notes after the results.", "values": {"r²SCAN_gap_without_the_coupling_eV": 4.74, "r²SCAN_gap_with_the_coupling_eV": 4.7, "valence_top_at": "Γ", "conduction_bottom_at": "Γ", "valence_spin_splitting_meV": 0, "valence_spin_splitting_coefficient_α_eV_Å": 0, "conduction_spin_splitting_meV": 0, "conduction_spin_splitting_coefficient_α_eV_Å": 0}, "structure": {"cell": {"a": 6.225, "c": 8.456}, "sites": [["Cs", "1a", 0, 0, 0], ["Ac", "1b", 0, 0, 0.5], ["Mo", "2d", "1/3", "2/3", 0.2424], ["O", "2d", "1/3", "2/3", 0.0388], ["O", "6i", 0.1772, 0.8228, 0.3121]], "relaxed_in": "r²SCAN", "starting_structure": "a calculated one from the Alexandria database"}, "ground_state": {"method": "r²SCAN", "program": "dft", "energy_above_hull_meV_per_atom": 44, "magnetic_order": "none"}, "notes_on_the_results": {"notes": ["Without the coupling, neither edge is a threefold level that lies clear of the other bands, so no split-off energy is given.", "The remaining notes are on the crystal's structure and ground state.", "The crystal lies 44 meV per atom above another structure of this formula, one built by analogy with a form of CsPrMo₂O₈, in space group Pccm."]}, "run_times": {"this_property": ["r²SCAN+SOC single point with band energies (12 atoms, 36 k-points, with a search for the band edges over many further k-points): 2.7 min on 16 vCPUs (Intel Xeon)."]}}